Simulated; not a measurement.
{"formula": "Zn2TeSe", "space_group": "I-42d", "property": "point defect", "of": {"defect": "interstitial H"}, "method": {"name": "DD-RSH-CAM supercell at one k-point, with the atoms held where r²SCAN+rVV10 left them after a search in PBEsol, and corrected for its size", "program": "VASP 6.6.1, with our DFT code for the band gap and the permittivities, and pydefect 0.10.1 for the correction", "known_error": "Hydrogen's levels were 0.13 eV from measured ones on average in eight semiconductors."}, "notes": ["Charges from +1 to −1 were calculated, in a supercell of 48 atoms whose images lie 11.0 Å apart. There, at one mean-value k-point, away from Γ, VASP relaxed ten defect structures with PBEsol, and then, with r²SCAN+rVV10, the best at each charge that the defect held. A relaxation stops, often at its first step in the second functional, once it is predicted to gain under 4 meV more in the first or 8 meV in the second, and that gain is counted. One that runs out of steps may have up to 50 meV left. The size correction (after Kumagai and Oba) uses a static permittivity of 10.0.", "VASP then ran DD-RSH-CAM on four of the defect's structures and on the perfect cell, with the atoms held. Those are the states that were stable in r²SCAN or might become so, and the hybrid hasn't tested any other charge. The valence-band top is the perfect cell's highest level, moved by r²SCAN's step from its k-point to the true top, and the gap of 2.8 eV is DD-RSH-CAM's by our DFT code. These values leave out spin–orbit coupling, which narrows the ground state's gap by 0.19 eV. DD-RSH-CAM's share of exact exchange falls from 100% at short range to 14% at long range, which is the inverse of the crystal's electronic permittivity, and is half way between at 0.4 Å.", "Only its likeliest places were calculated, so a lower one may have been missed. Only the nearest neighbours are listed, so longer bonds may be left out.", "The remaining notes are on the crystal's structure and ground state.", "The gap in r²SCAN+rVV10 is typically 20 to 30% too narrow, by our tests.", "With spin–orbit coupling a gap in r²SCAN+rVV10 is usually too narrow, so it needn't be nearer the real one than the gap without."], "structure": {"cell": {"a": 5.861, "c": 11.712}, "sites": [["Zn", "8d", 0.274, 0.25, 0.125], ["Te", "4a", 0, 0, 0], ["Se", "4b", 0, 0, 0.5]], "relaxed_in": "r²SCAN+rVV10", "starting_structure": "a calculated one from the Alexandria database"}, "values": {"host_band_gap_eV": 2.8, "stable_charges": [1, -1], "transition_levels": [{"charges": "+1/-1", "above_valence_band_eV": 1.48, "below_conduction_band_eV": 1.32}]}, "ground_state": {"method": "r²SCAN+rVV10", "program": "our DFT code", "energy_above_hull_meV_per_atom": 14, "magnetic_order": "none"}, "notes_on_the_results": {"notes": ["As the Fermi level rises through the gap, the defect's charge goes from +1 to −1. (+1/−1) lies 1.48 eV above the valence-band top and 1.32 eV below the conduction-band bottom. It takes more than one electron at once (negative U), and there the charge 0 lies 0.57 eV higher.", "Counting from the valence-band top, the study from r²SCAN+rVV10's energies, in HSE06's gap of 2.3 eV, has (+1/−1) at 1.14 eV. That puts (+1/−1) 1.14 eV below HSE06's conduction-band bottom.", "At a charge of +1, it has 1 Se at 1.51 Å, and one Zn atom has moved 0.7 Å away from it. At a charge of −1, it has 2 Zn at 1.70 Å.", "The remaining notes are on the crystal's structure and ground state.", "An estimate puts this formula's other structure higher. It rests on a stored DFT result in our DFT code's r²SCAN, shifted by a fit to the scale of our DFT code's r²SCAN+rVV10. Only the shift depends on a structure that a learned potential relaxed."]}, "run_times": {"this_property": ["Our DFT code, r²SCAN DFPT permittivity and Born charges with their ground state (8 atoms, 75 k-points, 7×7×7 k-mesh for the density and further k-points of its own for the field's response): 4.2 min on 4 vCPUs (Intel Xeon).", "Our DFT code, RPA@r²SCAN dielectric matrix at one q-point with its ground state (8 atoms, 4 k-points, 839 empty bands, 150 eV screening cutoff): 11 s on 16 vCPUs (AMD EPYC).", "Our DFT code, DD-RSH-CAM single point (8 atoms, 75 k-points): 46 s on 16 vCPUs (AMD EPYC).", "Our DFT code, DD-RSH-CAM's screened stand-in single point with band energies (8 atoms, 75 k-points, bands at 1 k-point): 51 s on 16 vCPUs (AMD EPYC).", "Our DFT code, r²SCAN single point, 2 runs (8 atoms): 8 s (75 k-points) and 12 s (200 k-points) on 4 vCPUs (AMD EPYC).", "Our DFT code, r²SCAN single point with band energies, 3 runs (8 atoms): from 9 s (75 k-points, bands at 13 k-points) to 35 s (75 k-points, bands at 49 k-points) on 4 vCPUs, summing to 61 s.", "Our DFT code, HSE06 single point with band energies (8 atoms, 75 k-points, bands at 1 k-point): 37 s on 16 vCPUs (AMD EPYC).", "Our DFT code, r²SCAN DFPT Γ-point phonons, permittivity and Born charges with their ground state (8 atoms, 75 k-points, 7×7×7 k-mesh for the density and further k-points of its own for the field's response): 44 s on 16 vCPUs (AMD EPYC).", "pydefect, finite-size charge corrections, 17 runs: 2 to 4 s each on 4 vCPUs, summing to 41 s.", "Its runs, timed or not, include those on the perfect crystal, and the semilocal search for the defect's structures."]}}